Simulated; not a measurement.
{"formula": "In2O3", "space_group": "Ia-3", "property": "point defect", "of": {"defect": "Y on In's site", "site": ["In", "24d", 0.2839, 0, 0.25]}, "method": {"name": "HSE06 supercell at one k-point, with the atoms relaxed from where r²SCAN left them after a search in PBEsol, and corrected for its size, with r²SCAN's changes of energy in a larger supercell of 160 atoms", "program": "VASP 6.6.1, with our DFT code for the band gap and the permittivities, and pydefect 0.10.1 for the correction", "known_error": "This sort of defect wasn't checked systematically, but donors' levels deeper than 0.1 eV were 0.3 eV from measured ones on average, and anion vacancies' 0.5 eV; those tests had no larger supercell and no relaxation in the hybrid. This method failed a later check on impurities of many sorts, though it would have passed without the cases in Ge. It missed 11 of 52 measured levels, and we allowed at most a fifth. With each missed one put at a band edge, it was off by 17% of the gap on average, and a guess of mid-gap by 24%. That leaves out 54 more, which it hadn't settled or hadn't been run for. Of the 33 in hosts other than Ge it missed 2, and was off by 9%, against that guess's 24%."}, "notes": ["An electron that might trap itself beside it wasn't sought. This Y has no valence electron left to give once the defect's charge is 0, so at +2 the further holes are on the host's atoms. Only the nearest neighbours are listed, so longer bonds may be left out. An element's sites are numbered in the order in which the structure lists them.", "The remaining notes are on the crystal's structure and ground state.", "The gap of an oxide of Zn, Cd, In or tetravalent Sn in r²SCAN is often half the real one."], "caution": "Some of these results are doubtful; see the notes after them.", "structure": {"cell": {"a": 10.158}, "sites": [["In", "8a", 0, 0, 0], ["In", "24d", 0.2839, 0, 0.25], ["O", "48e", 0.0954, 0.1402, 0.6321]], "relaxed_in": "r²SCAN", "starting_structure": "a measured one from the Crystallography Open Database"}, "values": {"host_band_gap_eV": 2.6, "stable_charges": null, "transition_levels": [{"charges": "+2/0", "above_valence_band_eV": null, "below_conduction_band_eV": null}]}, "ground_state": {"method": "r²SCAN", "program": "our DFT code", "energy_above_hull_meV_per_atom": 0, "magnetic_order": "none"}, "notes_on_the_results": {"notes": ["Charges from +2 to −2 were calculated, in a supercell of 80 atoms whose images lie 10.2 Å apart. There, at one mean-value k-point, away from Γ, VASP relaxed 45 defect structures with PBEsol, and then, with r²SCAN, the best at each charge that the defect held. A relaxation stops, often at its first step in the second functional, once it is predicted to gain under 4 meV more in the first or 8 meV in the second, and that gain is counted. One that runs out of steps may have up to 50 meV left. The size correction (after Kumagai and Oba) uses a static permittivity of 10.5. Each of two sites of In had its own search through the charges. The numbers here are for the site In2, on which the defect costs least in r²SCAN, to within 0.1 eV, in mid-gap.", "VASP then relaxed the perfect cell and three of the defect's structures in HSE06, on the same lattice. The perfect cell's atoms hardly moved. The valence-band top is the perfect cell's highest level, moved by r²SCAN's step from its k-point to the true top, and the gap of 2.6 eV is HSE06's by our DFT code.", "The study in r²SCAN has these doubts. A hole traps itself beside it by 0.34 eV, and in the perfect crystal by 0.34 eV, so the defect hardly binds it, and the energy and levels at a charge of +1 aren't counted. Whether a charge more positive than 0 is stable isn't known, since that turns on an energy that this method can't give. The hybrid started only from its structures, so a level beside a charge of +1 isn't settled here either.", "With r²SCAN, VASP also relaxed the states that are stable or nearly so in a larger supercell, of 160 atoms whose images lie 14.4 Å apart, and corrected them likewise. That changed their energies by +0.01 eV at +2, +0.04 eV at +1 and 0.00 eV at 0. HSE06 wasn't run in that cell, and its energies at those charges are given the same changes.", "As the Fermi level rises through the gap, the defect's charge seems to go from +2 to 0. (+2/0) isn't settled, and came out 0.45 eV above the valence-band top and 2.14 eV below the conduction-band bottom. It takes more than one electron at once (negative U), and there the charge +1 lies 0.34 eV higher. No negative state was found to be stable in the gap.", "Counting from the valence-band top, the study from r²SCAN's energies, in the same gap, has (+2/+1) at 0.34 eV; (+1/0) at 0.34 eV. That study's energy at a charge of +1 isn't plain r²SCAN's, whose self-interaction tends to spread a carrier. The trapped hole's energy is taken from its orbital, as calculated in the same structure without that carrier. Not all of that study's levels are settled.", "At a charge of 0, it has 6 O at 2.19 to 2.29 Å, where In had 6 O at 2.14 to 2.22 Å. At a charge of +2, it has 6 O at 2.18 to 2.21 Å, where In had 6 O at 2.14 to 2.22 Å, and 2 O atoms have moved 0.8 Å off their sites, and two O have formed a bond of 1.50 Å.", "The defect's own relaxation in HSE06 gained 0.05 eV at +2, 0.03 eV at +1 and 0.01 eV at 0. With self-interaction taken out, the study in r²SCAN traps a hole 0.34 eV from the valence-band top, at a charge of +1. Methods can differ by half an eV or more on such a carrier, even on one structure.", "The following capture's numbers are only for information, and aren't settled, since one of its two states isn't counted as stable. At a charge of +2 the defect can capture an electron from the conduction-band bottom, which frees 1.80 eV. Its luminescence isn't settled, since with the atoms held the charge of +1 didn't stay on the defect, so these numbers are only for information. The atoms then move, by 7.3 amu^½ Å in mass-weighted distance, and give 2.32 eV to phonons, which is more than that, so it gives off no light. Of that relaxation, 0.25 eV is the correction for the cell's size, mostly for the ions' polarisation beyond it. The motion and its forces are only those within the cell. By the forces that set off that motion, the phonons' mean energy is 4 meV, and so the Huang–Rhys factor is 582. The two states' parabolas cross 0.03 eV up, which is the classical barrier to capture without light. Any error in HSE06's gap passes into these energies. This capture is at the level (+2/+1), 0.79 eV above the valence-band top and 1.80 eV below the conduction-band bottom. That isn't among the levels above, since the state at a charge of +1 misses being stable by 0.34 eV where it comes nearest. In that state, with one unpaired electron and 80% of the atoms' spin on two O, it has 6 O at 2.17 to 2.44 Å, where In had 6 O at 2.14 to 2.22 Å.", "The levels on the other site are only for information, and are from r²SCAN's energies in the first supercell, counted from HSE06's valence-band top. On In1 it costs 0.08 eV more in mid-gap, and has (+1/0) at 0.36 eV.", "HSE06 often makes so wide a gap too narrow, by a few tenths of an eV or, in the widest, by over 2 eV, so levels may lie further from one edge or both than is given, and one just inside the true gap may be missed.", "This defect has settled charges or levels only in r²SCAN, so no other functional confirms them. The defect wasn't calculated in DD-RSH-CAM.", "Across a series of dopants on In's site in this crystal, r²SCAN and HSE06 mostly agree on the trend of the levels that both give as values. Among 13 dopants, 40 pairs of those levels have the same charges and lie at least 5% of the gap apart in some functional, and both put 38 of these pairs in the same order. That leaves out any level that one of them doesn't settle, on which they may agree less. On whether a dopant can turn positive, negative, both or neither anywhere in the gap, they agree for 12 of the 14 whose stable charges both give. DD-RSH-CAM has too few of those levels to be compared."]}, "run_times": {"this_property": ["Our DFT code, r²SCAN single point (40 atoms, 3×3×3 k-mesh): 7 s on 4 vCPUs (AMD EPYC).", "Our DFT code, HSE06 single point with band energies (40 atoms, 3×3×3 k-mesh, bands at 4 k-points): 1.7 min on 32 vCPUs (AMD EPYC).", "Our DFT code, r²SCAN single point with band energies (40 atoms, 32 k-points, bands at 4 k-points): 18 s on 4 vCPUs (AMD EPYC).", "Our DFT code, r²SCAN DFPT Γ-point phonons, permittivity and Born charges with their ground state (40 atoms, 3×3×3 k-mesh, further k-points of its own for the field's response): 2.6 min on 16 vCPUs (AMD EPYC).", "pydefect, finite-size charge corrections, 57 runs: 2 to 5 s each on 4 vCPUs (Intel Xeon), summing to 2.3 min.", "Its runs, timed or not, include those on the perfect crystal, and the semilocal search for the defect's structures."]}}